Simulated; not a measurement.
{"property": "migration barrier of a dopant or an impurity", "host": "SrTiO3", "host_structure": "tetragonal", "guest": "Mn", "defect": "interstitial Mn", "charge": 3, "unpaired_electrons": 4, "choice_of_charge": "A rough first look in r²SCAN tried the charges +3, +2, +1 and 0, and set aside +1 and 0, for which it had no lowest form that held its carriers. This one was taken as the lowest of the rest over part of the gap. It needn't be the stable one at a given Fermi level.", "definition": "The highest point of the lowest path that was found on which the guest can travel without end in at least one direction, counted from the defect's lowest form (a form is a relaxed local minimum), at a fixed charge and spin. As for diffusion in equilibrium, the path needn't pass through that form, though a guest that starts there has to get out of it first. The guest may take a host atom's site while that atom stays beside it (within 3.3 Å for the lowest form, unless the path has a lower one, and about 4.7 Å on the way, or 0.3 Å more in the larger cell). It leaves out the energy to form the defect, and any trapping at others.", "method": "Plane-wave PAW DFT in our DFT code, on the host's r²SCAN lattice, with the supercell fixed and all atoms free. Forms were relaxed from many starts and joined by climbing-image elastic bands, in r²SCAN at 420 eV, in 80 sites with one mean-value k-point. The search then went on from its low forms and hops in 270 sites with one mean-value k-point. In all it took 168 relaxations and 126 bands in r²SCAN. r²SCAN's barrier is from single points on the deciding structures, at 520 eV with 2×2×2 k-points. HSE06's adds to each of those the change from r²SCAN to HSE06 in the 80-site cell, where both relaxed the forms and the bands. HSE06 had no search of its own. The number of unpaired electrons was held, and a path on which it changes could be lower. A charged cell has a uniform background, and no correction, which would nearly cancel in a barrier. There is no zero-point, thermal, spin–orbit or added dispersion term.", "known_errors": "Against measured barriers of interstitials, r²SCAN missed 13 in covalent semiconductors, mostly silicon, by 0.11 eV on average (at worst 0.75 too low); 5 of H, Li and He in TiO₂, SnO₂ and In₂O₃ by 0.42 eV on average (at worst 1.15 too low); and 10 loosely measured ones, most in nitrides, by 0.43 eV on average (at worst 1.15 too low). HSE06 did about as well. None was of a halogen or in HfO₂, ZrO₂ or Al₂O₃, and a measured barrier can include trapping or be along a harder direction. The search can miss a lower form or path. A second one, with other random starts and twice the effort, moved 3 of 97 barriers by over 0.1 eV. VASP, on the same structures, came within 0.02 eV of 18 r²SCAN barriers of closed-shell defects in hosts with a gap, on average, and 0.11 at worst.", "migration_barrier_eV": {"r2SCAN": 1.47, "HSE06": 1.59}, "r2SCAN_barrier_is_for_travel": "in all three dimensions, to within about 0.05 eV", "directions": {"about": "These are r²SCAN's as relaxed, and those by extent count from form A. Directions and planes are in the conventional cell, and stand for their equivalents, which together may span more dimensions than one path does. All but the lowest had a lighter search, and so are upper bounds.", "r2SCAN_barriers_by_extent_of_travel_eV": {"within the (1 -1 0) plane": 1.46}}, "path": {"about": "Structures and energies here are r²SCAN's as relaxed, before the final single points, and energies count from form A. A letter stands for all of a form's copies by symmetry, and a hop may be taken either way. Up to five of the lowest forms are listed, with those on the path. Other atoms than those named may lie well off their sites.", "forms": {"A": {"r2SCAN_energy_eV": 0.0, "is": "Mn between the sites. Nearest to the guest are 4 O at 1.84 to 1.85 Å."}, "B": {"r2SCAN_energy_eV": 0.03, "is": "Mn between the sites. Nearest to the guest are 4 O at 1.84 to 1.85 Å."}, "C": {"r2SCAN_energy_eV": 0.08, "is": "Mn between the sites. Nearest to the guest are 4 O at 1.84 to 1.85 Å."}, "D": {"r2SCAN_energy_eV": 1.09, "is": "Mn between the sites. Nearest to the guest are 5 O at 1.88 to 1.96 Å."}, "E": {"r2SCAN_energy_eV": 1.12, "is": "Mn between the sites. Nearest to the guest are 5 O at 1.87 to 1.97 Å."}}, "hops": [{"hop": 1, "between": ["A", "D"], "largest_moves": "Mn by 1.1 Å", "r2SCAN_energies_along_it_eV": [0.0, 0.05, 0.2, 1.42, 1.09]}, {"hop": 2, "between": ["E", "D"], "largest_moves": "Sr by 0.7 Å and Mn by 0.6 Å", "r2SCAN_energies_along_it_eV": [1.12, 1.16, 1.21, 1.15, 1.09]}, {"hop": 3, "between": ["C", "E"], "largest_moves": "Mn by 1.1 Å", "r2SCAN_energies_along_it_eV": [0.08, 0.03, 0.29, 1.46, 1.31, 1.12], "is_the_highest": true, "its_moments_or_occupations_change_on_the_way": true}], "a_sequence_of_hops_that_repeats": [1, 2, 3, 3, 2, 1], "at_the_highest_saddle": "Nearest to the guest are 4 O at 1.78 to 1.97 Å."}, "r2SCAN_as_relaxed_by_sites_in_the_supercell_eV": {"80": 1.52, "270": 1.46, "80, for the larger cell's form and saddle": 1.54}, "structures": {"about": "The cells are the host's r²SCAN ones. The atoms are those within 4.5 Å of the guest, in Å from it, as r²SCAN relaxed them. The saddle needn't lie beside the lowest form.", "space_group": "I4/mcm (140)", "conventional_cell_ang": [[5.518, 0.0, 0.0], [0.0, 5.518, 0.0], [0.0, 0.0, 7.827]], "supercell_ang": [[-16.554, 0.0, 0.0], [0.0, 16.554, 0.0], [8.277, -8.277, -11.741]], "lowest_form": ["Mn 0.00 0.00 0.00", "O 1.30 -1.29 0.20", "O -1.29 1.30 -0.14", "O -1.30 -1.31 -0.03", "O 1.30 1.30 0.10", "Sr 0.01 0.02 2.56", "Sr 0.04 0.00 -2.59", "Ti 0.02 -2.88 -0.08", "Ti -2.89 0.01 -0.07", "Ti 2.90 0.00 -0.08", "Ti 0.02 2.90 -0.07", "O 2.59 -0.05 -1.95", "O -2.60 0.05 1.99", "O 0.13 -2.66 -1.95", "O -0.10 2.69 1.99", "O 0.13 2.78 -1.96", "O -0.11 -2.81 1.99", "O -2.86 -0.05 -1.95", "O 2.88 0.05 1.99", "O -4.08 1.41 0.06", "O -1.40 4.09 -0.04", "O 4.09 -1.41 -0.05", "O 1.42 -4.08 0.05", "O -4.10 -1.37 0.13", "O -1.36 -4.11 -0.12", "O 1.39 4.11 0.12", "O 4.11 1.38 -0.12", "Sr -2.75 -2.75 1.95", "Sr 2.77 -2.74 1.95", "Sr -2.75 2.78 1.94", "O -1.41 1.41 -3.89", "Sr 2.78 2.77 1.95", "O 1.43 -1.41 3.89", "Sr -2.75 -2.75 -2.04", "Sr -2.74 2.77 -2.04", "O -1.40 -1.39 -3.95", "Sr 2.79 -2.76 -2.04", "Sr 2.79 2.78 -2.04", "O 1.42 1.39 3.97", "O -1.36 -1.38 4.04", "O 1.39 1.39 -4.04"], "highest_saddle": ["Mn 0.00 0.00 0.00", "O -0.32 -0.66 -1.62", "O 0.88 -1.56 0.53", "O -1.73 0.56 0.63", "O -0.02 1.76 -0.89", "Sr 1.87 1.40 0.79", "Ti -1.75 1.04 -1.54", "O -0.08 -0.35 2.60", "Ti 1.38 -1.90 -1.46", "Sr -1.72 -2.09 0.71", "O 2.50 -0.32 -1.26", "Ti -1.45 0.98 2.57", "O -0.13 2.33 2.40", "Ti 1.31 -1.75 2.58", "O -3.08 -0.28 -1.56", "O 0.02 -3.36 -1.37", "Sr 1.28 0.94 -3.28", "O 2.67 -0.41 2.49", "O -1.51 1.22 -3.32", "O 2.77 2.46 -1.28", "O -2.76 2.50 -1.23", "O -2.87 -0.52 2.78", "Sr -1.43 3.73 0.63", "O -0.19 -3.15 2.56", "O 1.42 -1.91 -3.30", "O 1.37 3.84 0.64", "Sr -1.54 -1.88 -3.39", "Ti 1.37 3.81 -1.37", "O 2.73 -3.09 -1.14", "O 4.20 1.00 0.65", "O -2.80 -3.09 -1.33", "Sr -4.27 0.94 0.60", "O -2.90 2.29 2.44", "Ti 4.11 0.96 -1.40"]}, "warnings_in_any_run_including_those_set_aside": {"cutoff_below_recommended": "The cutoff of 420 eV is below the recommended 500 eV.", "changed_orbitals": "An atom's p, d or f electrons moved to other orbitals or atoms between two SCF runs.", "changed_spin": "The magnetic moment of an atom or the cell changed by 0.4 Bohr magnetons between two SCF runs.", "neb_electronic_states": "The barrier may be based on energies from two different electronic states.", "neb_end_point": "The last end point is at least 0.017 eV higher than another geometry on the same side of the energy maximum, so the barrier from this end point is underestimated."}, "run_times": ["a first look at one charge, with several r²SCAN relaxations side by side, in our DFT code (81 atoms): 547 s on 16 vCPUs (AMD EPYC).", "a stretch of the search, which is many r²SCAN relaxations and elastic bands, in our DFT code, 5 runs (81 atoms): 4,616 to 7,120 s each on 16 vCPUs (AMD EPYC).", "r²SCAN single point, in our DFT code, 4 runs (81 atoms): 20 to 29 s each on 16 vCPUs (AMD EPYC).", "a stretch of the search, which is many r²SCAN relaxations and elastic bands, in our DFT code, 6 runs (271 atoms): 4,478 to 9,513 s each on 32 vCPUs (AMD EPYC).", "r²SCAN single point, at the higher cutoff and on the finer mesh, in our DFT code, 5 runs (271 atoms): 749 to 899 s each on 16 vCPUs (AMD EPYC).", "relaxations in r²SCAN and then in HSE06, in our DFT code, 3 runs (81 atoms): 165 to 210 s each on 16 vCPUs (AMD EPYC).", "elastic bands in r²SCAN and then in HSE06, with their ends' relaxations, in our DFT code, 2 runs (81 atoms): 1,256 to 1,511 s each on 16 vCPUs (AMD EPYC).", "HSE06 single point, in our DFT code (81 atoms): 95 s on 16 vCPUs (AMD EPYC)."]}